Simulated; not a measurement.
{"formula": "YNi3Rh2", "space_group": "Cmmm", "property": "electric field gradients and quadrupole couplings", "method": {"name": "r²SCAN", "program": "our DFT code", "known_error": "In our tests on 74 crystals, 83 quadrupole couplings of various elements lay typically 10% from the measured ones, and within 25% four times in five, though small ones can be far off."}, "notes": ["The gradients are for atoms at rest. Vzz is the tensor's principal value of largest size. A coupling is the size of eQVzz/h, for the isotope's tabulated quadrupole moment Q (Stone, IAEA, INDC(NDS)-0833, 2021). A site's number counts its element's sites in the structure's order."], "caution": "Some of these results are doubtful; see the notes after them.", "structure": {"cell": {"a": 5.193, "b": 8.464, "c": 3.973}, "sites": [["Y", "2a", 0, 0, 0], ["Ni", "2c", 0.5, 0, 0.5], ["Ni", "4i", 0, 0.3437, 0], ["Rh", "4f", 0.25, 0.25, 0.5]], "relaxed_in": "r²SCAN", "starting_structure": "a guess, made by putting other elements into another crystal's structure, and relaxing or resizing it with learned potentials"}, "values": {"sites": {"Y": {"Vzz_1e21_V_per_m2": 5.48, "asymmetry": 0.48}, "Ni1": {"Vzz_1e21_V_per_m2": 0.54, "asymmetry": 0.41, "Vzz_axis": "along b", "isotope": "61Ni", "quadrupole_coupling_size_MHz": 2.12, "highest_NQR_line_MHz": 1.09}, "Ni2": {"Vzz_1e21_V_per_m2": 1.93, "asymmetry": 0.44, "Vzz_axis": "along c", "isotope": "61Ni", "quadrupole_coupling_size_MHz": 7.56, "highest_NQR_line_MHz": 3.9}, "Rh": {"Vzz_1e21_V_per_m2": -2.86, "asymmetry": 0.02}}}, "ground_state": {"method": "r²SCAN", "program": "our DFT code", "energy_above_hull_meV_per_atom": 37, "magnetic_order": "none"}, "notes_on_the_results": {"notes": ["By Löwdin's projections, Ni1's d orbitals hold 8.79 electrons, and dxy + dx²−y² − (dxz + dyz)/2 − dz² is +0.15, with z along the axis of Vzz; Ni2's d orbitals hold 8.83 electrons, and dxy + dx²−y² − (dxz + dyz)/2 − dz² is +0.22, with z along the axis of Vzz. These counts move charge from anions to cations, so they compare only between sites with like neighbours, and to about 0.03 electron. A positive imbalance makes Vzz more positive, but uneven p orbitals, which aren't counted, often outweigh it.", "The gradient at Ni1 and Ni2 is less sure than the known error says. In our repeats of gradients over 0.3 × 10²¹ V/m² that passed our other checks, our DFT code's and VASP's sizes differed by over a quarter at 17 of 48 sites of Ni and 12 of 44 of Ir, against 4% of all others.", "At Y and Rh, a coarser mesh of k-points may change the gradient by up to a quarter, or by 0.04 × 10²¹ V/m² where it is small."]}, "run_times": {"this_property": ["Our DFT code, r²SCAN single point with electric field gradients (6 atoms, 4,608 k-points): 32 s on 16 vCPUs (AMD EPYC).", "Our DFT code, r²SCAN single point with electric field gradients (6 atoms, 2,048 k-points): 51 s on 4 vCPUs (AMD EPYC).", "Our DFT code, r²SCAN single point (6 atoms, 960 k-points): 35 s on 4 vCPUs (AMD EPYC).", "Together these used 14 vCPU-minutes."]}}